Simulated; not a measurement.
{"formula": "BaBiO(BO3)", "space_group": "C2/m", "property": "lattice thermal conductivity", "of": {"temperature_K": 600}, "method": {"name": "the phonons' Boltzmann equation with three-phonon, four-phonon and isotope scattering, and wave-like tunnelling between branches, on forces from r²SCAN", "program": "The DFT code, phono3py 4.13 and FourPhonon 1.3, with our own scripts for the force constants", "known_error": "In our tests near 300 K, some in PBEsol, crystals that were too anharmonic for this method or had imaginary modes came out at 0.3 to 4 times the measured value."}, "notes": ["The crystal is taken as perfectly ordered, and any mixing of its elements on one kind of site, as in a solid solution, would usually lower the conductivity, and greatly if their masses differ widely.", "Wavevectors q are in the reciprocal axes of the conventional cell.", "The vibrations are calculated without spin–orbit coupling, which can shift them with such heavy atoms.", "The remaining notes are on the crystal's structure and ground state.", "With spin–orbit coupling a gap in r²SCAN is usually too narrow, so it needn't be nearer the real one than the gap without."], "caution": "Some of these results are doubtful; see the notes after them.", "values": {"conductivity_W_per_m_K": null}, "structure": {"cell": {"a": 13.175, "b": 5.163, "c": 6.571, "beta": 101.15}, "sites": [["Ba", "4i", 0.1755, 0, 0.2105], ["Bi", "4i", 0.4503, 0, 0.2396], ["B", "4i", 0.11, 0, 0.669], ["O", "4i", 0.0432, 0, 0.8062], ["O", "4i", 0.3431, 0, 0.9738], ["O", "8j", 0.1418, 0.2318, 0.5991]], "relaxed_in": "r²SCAN", "starting_structure": "a calculated one from the Open Quantum Materials Database"}, "ground_state": {"method": "r²SCAN", "program": "dft", "energy_above_hull_meV_per_atom": 16, "magnetic_order": "none"}, "notes_on_the_results": {"notes": ["The conductivity isn't settled, since at 600 K the calculated widths of its phonons are on average 9.5% of their frequencies, and we trust this perturbation theory only up to 8%. Without four-phonon scattering, whose calculated rates are unsure once they are so high, the mean width would be 6.0%. The fitted force constants give no imaginary phonon.", "The solution itself came to 1.08 W/(m K), as a mean over directions. That and the figures below may be far off, and count as no values. In our tests, crystals that were too anharmonic mostly came out at 0.4 to 0.9 times their measured conductivities, but CuI at 4 times. The force constants were fitted to the forces in 100 randomly displaced supercells, with Born charges found by perturbation theory with r²SCAN.", "By direction, the solution came to 0.61 W/(m K) along a, 1.84 along b and 0.83 along c, and its principal values are 0.58, 0.84 and 1.84. The lowest lies 8° from the normal to b and c.", "The heat capacity is 2.35 MJ/(m³ K). In displacements as large as classical thermal motion's, the cubic forces are 21% of the harmonic ones. The strongest bonds set that figure, which says little of a loosely held atom. Over all the modes, most of which carry little heat, the phonons' widths are on average 9.5% of their frequencies, and would be 6.0% without four-phonon scattering. Four-phonon collisions make 19% of the scattering of those that carry the heat.", "Half of the heat is carried by phonons below 41 cm⁻¹, and nine tenths below 263, in a spectrum that reaches 1353 and whose widest gap runs from 925 to 1252. Half is carried by free paths of over 5.8 nm, in modes that hold 1.2% of the heat capacity. Half is carried by phonons that are faster than 1.9 km/s, and half by those that live longer than 2.7 ps. These medians follow whichever modes still carry the heat, so more scattering can raise them. Those figures are of the mean over directions. In the worst one, half of the heat is carried by modes that hold 0.34% of the heat capacity, and the carriers' velocities have a median component that way of 1.3 km/s, and their lifetimes a median of 4.0 ps. In the best, those are 1.2%, 1.9 km/s and 2.2 ps.", "By frequency, in steps of 100 cm⁻¹ from zero, the shares of the heat are 80, 7, 4, 3, 0 and 2%, with 4% above 600. By branch, counted from the lowest at each wavevector, the first 6 carry 20, 27, 19, 6, 2 and 1%, and the other 36 together 24%.", "These are the 8 modes with the largest shares of the heat on this mesh of 462 wavevectors, each with its number of equivalent wavevectors, its frequency, speed and lifetime, and their joint share: branch 3 at q = (0, 1/11, 0), ×2, 31 cm⁻¹, 5.0 km/s, 7.7 ps, 2.9%; branch 2 at q = (0, 1/11, 0), ×2, 13 cm⁻¹, 2.2 km/s, 36 ps, 2.8%; branch 3 at q = (0, 1/11, 1/7), ×4, 36 cm⁻¹, 4.0 km/s, 5.0 ps, 2.7%; branch 3 at q = (0, 0, 1/7), ×2, 28 cm⁻¹, 3.7 km/s, 8.7 ps, 2.5%; branch 3 at q = (1/3, 1/11, 0), ×4, 36 cm⁻¹, 3.9 km/s, 3.9 ps, 2.3%; branch 2 at q = (0, 1/11, 1/7), ×4, 25 cm⁻¹, 2.6 km/s, 8.1 ps, 1.9%; branch 1 at q = (0, 1/11, 1/7), ×4, 19 cm⁻¹, 2.0 km/s, 12 ps, 1.8%; branch 1 at q = (1/3, 0, 0), ×2, 16 cm⁻¹, 1.8 km/s, 18 ps, 1.5%. The modes nearest Γ also stand for the longer waves that the mesh misses, so their shares, and those of the lowest frequencies, depend on the mesh. The four-phonon rates are sampled at random, so the lifetime and share of a mode that is scattered mostly that way can be far off.", "It would be 19% higher without four-phonon scattering, 1% higher with one isotope of each element, and 1% lower by relaxation times, which treat every collision as resisting the flow. Tunnelling between modes gives 33% of it, or 0.36 W/(m K), which is left out of the shares of the heat above. Our own correction for the longest sound waves, which phono3py's mesh samples poorly, gives 8% of the conductivity. In grains of 100 nm, whose walls scatter every phonon, it is 1.01 W/(m K), or 94% as much. That includes 0.36 W/(m K) of tunnelling, which was calculated again with the walls' scattering added to the modes' widths. Of the heat in those grains, tunnelling aside, half is carried below 46 cm⁻¹ and nine tenths below 289, and the lowest three branches carry 63%. With tunnelling, the conductivity within such a grain is 0.57 W/(m K) along a, 1.71 along b and 0.77 along c. Tunnelling isn't calculated again for the mean values without four-phonon scattering and with one isotope of each element, but is held at 0.36 W/(m K).", "By the fitted force constants, the lowest optical mode at Γ is 47 cm⁻¹, moving the atoms mostly along b, with 89% of its kinetic energy on Bi; and the lowest mode of the waves that double the cell, at q = (0, 0, 1/2), is 29 cm⁻¹, moving the atoms mostly along b, with 62% of its kinetic energy on Bi, 24% on Ba and 11% on O. Under 40 cm⁻¹ the fit can be off by tens of cm⁻¹, and can hide a weak instability. A mode can be low because its atoms are heavy, so these shares needn't show which atom is held most loosely.", "At 600 K its phonons are strongly damped. Heat then also shifts their frequencies, which is left out, and can change the value by a third or more.", "A separate calculation of its harmonic spectrum, by frozen waves, found no imaginary mode at its own wavevectors.", "The remaining notes are on the crystal's structure and ground state.", "The crystal lies 16 meV per atom above another structure of this formula, one from the Materials Project in space group Pnma.", "Without spin–orbit coupling, a wide gap in r²SCAN of an oxide of Bi is typically within about 10% of the measured edge of absorption."]}, "run_times": {"this_property": ["Drawing of randomly displaced supercells: 2 s on 4 vCPUs (AMD EPYC).", "r²SCAN single point, 66 runs: from 8 s (70 atoms, 4 k-points) to 17 s (70 atoms, 2×2×2 k-mesh) on 16 vCPUs (AMD EPYC), summing to 12 min.", "r²SCAN single point, 38 runs: from 11 s (42 atoms, 4 k-points) to 30 s (56 atoms, 4 k-points) on 4 vCPUs (AMD EPYC), summing to 12 min.", "r²SCAN DFPT permittivity and Born charges with their ground state (14 atoms, 48 k-points, further k-points of its own for the field's response): 21 s on 16 vCPUs (AMD EPYC).", "phono3py and FourPhonon, phonon Boltzmann transport with three-phonon scattering and randomly sampled four-phonon processes, after a fit of force constants to given forces (14 atoms, 462 three-phonon q-points): 4.7 min on 16 vCPUs (AMD EPYC).", "Together these used 5.3 vCPU-hours."]}}